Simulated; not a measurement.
{"formula": "CaLa2Ru", "space_group": "R3m", "property": "Mössbauer parameters", "of": {"nucleus": "99Ru"}, "method": {"name": "r²SCAN", "program": "dft", "known_error": "In our tests its isomer shifts missed 11 measured ones by 0.06 mm/s on average, of a range of 1.9."}, "notes": ["The parameters are for atoms at rest. Velocities are for the γ ray of 89.4 keV. The coupling is eQVzz, for the excited level's tabulated quadrupole moment Q of +231 mb (Stone, IAEA, INDC(NDS)-0833, 2021).", "The isomer shift is against Ru metal, from the density at the nucleus by a straight line that is fitted to the measured shifts of 11 sites. Four of those are complex ions, which we calculated in salts of our own choice. We haven't compared this nucleus's calculated couplings with measured ones."], "structure": {"cell": {"a": 4.134, "c": 29.104}, "sites": [["Ca", "3a", 0, 0, 0], ["La", "3a", 0, 0, 0.2199], ["La", "3a", 0, 0, 0.4498], ["Ru", "3a", 0, 0, 0.8355]], "relaxed_in": "r²SCAN", "starting_structure": "a calculated one from the Alexandria database"}, "values": {"sites": {"Ru": {"isomer_shift_mm_per_s": 0.33, "quadrupole_coupling_mm_per_s": -0.19, "Vzz_1e21_V_per_m2": -2.46, "asymmetry": 0, "Vzz_axis": "along c"}}}, "ground_state": {"method": "r²SCAN", "program": "dft", "energy_above_hull_meV_per_atom": 79, "magnetic_order": "none"}, "notes_on_the_results": {"notes": ["By Löwdin's projections, Ru's d orbitals hold 7.63 electrons, and dxy + dx²−y² − (dxz + dyz)/2 − dz² is 0.00, with z along the axis of Vzz. These counts move charge from anions to cations, so they compare only between sites with like neighbours, and to about 0.03 electron. A positive imbalance makes Vzz more positive, but uneven p orbitals, which aren't counted, often outweigh it.", "The remaining notes are on the crystal's structure and ground state.", "Another structure of this formula, one from Alexandria in space group C2/m, lies 46 meV per atom below the crystal."]}, "run_times": {"this_property": ["r²SCAN single point with electric field gradients, 2 runs (4 atoms): 16 s (3,267 k-points) and 48 s (7,744 k-points) on 16 vCPUs (Intel Xeon).", "r²SCAN single point (4 atoms, 1,936 k-points): 44 s on 4 vCPUs (Intel Xeon).", "Together these used 20 vCPU-minutes."]}}